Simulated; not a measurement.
{"formula": "NiInSb", "space_group": "F-43m", "property": "Mössbauer parameters", "of": {"nucleus": "121Sb"}, "method": {"name": "r²SCAN", "program": "dft", "known_error": "In our tests its isomer shifts missed 16 measured ones by 0.5 mm/s on average, and its quadrupole couplings missed 83 measured ones of various elements, three of them Sb's, by 10% in the median."}, "notes": ["The parameters are for atoms at rest. Velocities are for the γ ray of 37.13 keV.", "The isomer shift is against InSb, from the density at the nucleus by a straight line that is fitted to the measured shifts of 16 sites. In our tests that line put InSb itself at +0.47 mm/s, and not at zero. How well it ranks similar crystals hasn't been tested.", "The values leave out spin–orbit coupling."], "structure": {"cell": {"a": 6.22}, "sites": [["Ni", "4a", 0, 0, 0], ["In", "4c", 0.25, 0.25, 0.25], ["Sb", "4d", 0.75, 0.75, 0.75]], "relaxed_in": "r²SCAN", "starting_structure": "a calculated one from the Open Quantum Materials Database"}, "values": {"sites": {"Sb": {"isomer_shift_mm_per_s": 0.02, "quadrupole_coupling_mm_per_s": 0}}}, "ground_state": {"method": "r²SCAN", "program": "dft", "energy_above_hull_meV_per_atom": 63, "magnetic_order": "none"}, "notes_on_the_results": {"notes": ["By Löwdin's projections, Sb's valence shell holds 1.55 s and 3.42 p electrons. These counts move charge from anions to cations, so they compare only between sites with like neighbours, and to about 0.03 electron. In a few test crystals an s electron was worth about −19 mm/s of shift, and a p electron +1."]}, "run_times": {"this_property": ["r²SCAN single point with electric field gradients, 2 runs (3 atoms): 14 s (19×19×19 k-mesh) and 30 s (26×26×26 k-mesh) on 4 vCPUs (AMD EPYC).", "r²SCAN single point (3 atoms, 15×15×15 k-mesh): 9 s on 4 vCPUs (AMD EPYC).", "Together these used 3.5 vCPU-minutes."]}}